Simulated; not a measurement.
{"formula": "SiP2Se6", "space_group": "R3", "property": "Seebeck coefficient against doping and temperature", "of": {"carriers": "holes"}, "method": {"name": "Boltzmann equation at a constant relaxation time, on HSE06's bands with spin–orbit coupling, as our own script fitted them to its levels and r²SCAN's", "program": "The DFT code and BoltzTraP2 26.3.1", "known_error": "In our only tests with gaps over 1 eV in r²SCAN, on three oxides and TiCoSb, whose gaps reach 2.2 eV, it fell short of all 14 measured coefficients, typically by a third."}, "notes": ["BoltzTraP2 interpolated the bands from 410 k-points that symmetry leaves distinct, and misses further points near the edges by about 1 meV.", "Each mass is that of one parabolic band with as many holes and the same conductivity or Seebeck coefficient.", "The values without an axis are for grains of all orientations side by side.", "While one sign of carrier conducts, the coefficient depends on how the relaxation time changes with energy, and not on its length. The second set of values has scattering in proportion to the density of states, which in doped crystals missed measurements by more, nearly always falling short, and sometimes had the wrong sign.", "Doping only moves the Fermi level in the static crystal's bands, which is crude at 10²¹ per cm³. Phonon drag and polarons are left out, and whether the crystal can be so doped or so heated isn't calculated.", "The remaining notes are on the crystal's structure and ground state.", "The gap in r²SCAN+rVV10 is typically 20 to 30% too narrow, by our tests."], "caution": "Some of these results are doubtful; see the notes after them.", "structure": {"cell": {"a": 6.192, "c": 19.781}, "sites": [["Si", "3a", 0, 0, 0], ["P", "3a", 0, 0, 0.2768], ["P", "3a", 0, 0, 0.3874], ["Se", "9b", 0.0062, 0.3055, 0.0821], ["Se", "9b", 0.0055, 0.703, 0.9169]], "relaxed_in": "r²SCAN+rVV10", "starting_structure": "a calculated one from the Alexandria database"}, "values": {"net_doping_per_cm3": [1e+18, 1e+19, 1e+20, 1e+21], "seebeck_coefficient_microvolt_per_K": {"300 K": [709, 510, 315, 130], "600 K": [779, 581, 383, 188], "900 K": [820, 622, 424, 228]}, "seebeck_coefficient_with_scattering_by_density_of_states_microvolt_per_K": {"300 K": [576, 380, 200, 77], "600 K": [718, 520, 324, 150], "900 K": [784, 595, 399, 215]}, "seebeck_coefficient_by_axis_microvolt_per_K": {"a": {"300 K": [706, 508, 312, 127], "600 K": [778, 580, 382, 187], "900 K": [822, 623, 425, 230]}, "c": {"300 K": [738, 540, 344, 155], "600 K": [789, 590, 392, 191], "900 K": [808, 610, 412, 210]}}, "conductivity_over_relaxation_time_1e18_per_ohm_m_s": {"300 K": [0.019, 0.18, 1.8, 16], "600 K": [0.013, 0.13, 1.3, 11], "900 K": [0.0099, 0.099, 0.98, 9.2]}, "conductivity_over_relaxation_time_by_axis_1e18_per_ohm_m_s": {"a": {"300 K": [0.026, 0.26, 2.5, 21], "600 K": [0.017, 0.17, 1.7, 15], "900 K": [0.013, 0.13, 1.3, 12]}, "c": {"300 K": [0.0044, 0.044, 0.44, 4.4], "600 K": [0.0036, 0.036, 0.36, 3.4], "900 K": [0.0028, 0.028, 0.28, 2.6]}}, "fermi_level_below_the_valence_band_top_eV": {"300 K": [-0.14, -0.08, -0.01, 0.06], "600 K": [-0.35, -0.23, -0.11, 0.02], "900 K": [-0.58, -0.4, -0.22, -0.03]}, "conductivity_mass_in_electron_masses": {"300 K": [1.5, 1.5, 1.6, 1.8], "600 K": [2.2, 2.2, 2.2, 2.5], "900 K": [2.8, 2.8, 2.9, 3.1]}, "seebeck_mass_in_electron_masses": {"300 K": [5.3, 5.3, 5.3, 5.0], "600 K": [4.6, 4.6, 4.6, 4.3], "900 K": [4.2, 4.2, 4.2, 4.1]}, "highest_power_factor_over_relaxation_time_1e10_W_per_m_K2_s": {"300 K": 29, "600 K": 40, "900 K": 48}, "doping_at_that_power_factor_per_cm3": {"300 K": 6e+20, "600 K": 1e+21, "900 K": 1e+21}, "seebeck_coefficient_at_that_power_factor_microvolt_per_K": {"300 K": 171, "600 K": 188, "900 K": 228}, "gap_of_these_bands_eV": 1.72}, "ground_state": {"method": "r²SCAN+rVV10", "program": "dft", "energy_above_hull_meV_per_atom": 12, "magnetic_order": "none"}, "notes_on_the_results": {"notes": ["The bands are r²SCAN's, corrected by a fit to HSE06's own levels at 35 k-points. Near the edges the fit misses a point that is left out of it by about 6 meV, on average.", "The bands have a gap of 1.72 eV, against a gap of 1.29 eV in r²SCAN with spin–orbit coupling.", "Within 0.3 eV of their top, the valence bands have maxima at a point near k = (0, 0, 0.62) (2 valleys, in one spin–orbit branch), at a point near k = (0.64, −0.35, 0.57) (2 valleys, in one spin–orbit branch, 0.03 eV lower), at Γ (one valley, in one spin–orbit branch, 0.03 eV lower), at a point near k = (0.65, −0.35, 0.46) (2 valleys, in one spin–orbit branch, 0.07 eV lower) and further off at other points. Here k is in the reciprocal axes of the conventional cell. Valleys with a barrier of under 15 meV between them count as one. Where the coupling parts the spins, a valley that is named for a point may lie beside it.", "At 900 K and light doping, the undoped crystal's own electrons and holes shrink the second set's values, which then hang on the gap.", "The highest power factor is sought among the dopings of 10¹⁷ to 10²¹ per cm³ that give the coefficient the carriers' own sign, and leave the Fermi level within 0.5 eV of the gap. At 600 and 900 K it is still rising at one of those limits."]}, "run_times": {"this_property": ["r²SCAN single point, 2 runs (9 atoms): 8 s (50 k-points) and 15 s (196 k-points) on 4 vCPUs (AMD EPYC).", "r²SCAN single point with band energies, 3 runs (9 atoms, 50 k-points): from 11 s (bands at 18 k-points) to 19 s (bands at 64 k-points) on 4 vCPUs (AMD EPYC), summing to 41 s.", "r²SCAN+SOC single point with band energies, 7 runs (9 atoms, 50 k-points): from 13 s (bands at 8 k-points) to 69 s (bands at 118 k-points) on 16 vCPUs (Intel Xeon), summing to 4.5 min.", "Gaussian-process model of a hybrid's correction to the bands, 3 runs: 3 to 4 s each on 4 vCPUs (AMD EPYC), summing to 10 s.", "HSE06+SOC single point with band energies, 2 runs (9 atoms, 25 k-points, light settings): 7.2 min (bands at 12 k-points) and 8.4 min (bands at 18 k-points) on 16 vCPUs (Intel Xeon).", "BoltzTraP2, band interpolation and Boltzmann transport (9 atoms, 16 bands, 410 irreducible k-points): 7 s on 4 vCPUs (AMD EPYC).", "BoltzTraP2, band interpolation and search for valleys (9 atoms, 16 bands, 410 irreducible k-points): 4 s on 4 vCPUs (AMD EPYC).", "Together these used 5.4 vCPU-hours."]}}